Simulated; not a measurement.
{"formula": "Li4FeSbO6", "space_group": "C2", "property": "effective masses", "method": {"name": "r²SCAN+U without spin–orbit coupling or phonons, as the bare bands' conductivity masses, averaged over each edge's carriers at 300 K", "program": "The DFT code and BoltzTraP2 26.3.1"}, "notes": ["A carrier's mass is the harmonic mean over directions.", "The distance to the next band is the least at one k-point, among the states within 0.1 eV of the edge.", "The masses are averaged over magnetic domains.", "The moments are held in their order, which a real crystal may have lost at 300 K. Another order, even of nearly the same energy, can halve or double a heavy mass.", "Values are capped at 50 mₑ. A heavier mass is only rough, and the interpolation's noise can make it far too light.", "These masses can depend strongly on the U, and with the same U two codes differed by a quarter in one of our tests. Real carriers in such a crystal may hop as small polarons, which are left out.", "The remaining notes are on the crystal's structure and ground state.", "In our tests on oxides, the gap in r²SCAN with a U missed measured ones by 0.5 eV on average, and was about as often too wide as too narrow.", "r²SCAN+U can choose the wrong magnetic order, or give one to a crystal that really has none."], "caution": "Some of these results are doubtful; see the notes after them.", "values": {"electron_mass_mₑ": 28, "electron_masses_by_direction_mₑ": {"along b": 16, "at 16° from a": 31, "at 16° from the normal to the ab plane": "over 50"}, "electron_density_of_states_mass_mₑ": 17, "effective_density_of_conduction_states_at_300_K_per_cm3": 1.8e+21, "distance_to_the_next_conduction_band_of_its_spin_eV": 0.02, "hole_mass_mₑ": 5.6, "hole_masses_by_direction_mₑ": {"at 10° from the normal to the ab plane": 4.6, "along b": 4.8, "at 10° from a": 9.0}, "hole_density_of_states_mass_mₑ": 8.1, "effective_density_of_valence_states_at_300_K_per_cm3": 5.8e+20, "distance_to_the_next_valence_band_of_its_spin_eV": 0.01}, "structure": {"cell": {"a": 5.173, "b": 8.922, "c": 5.151, "beta": 109.9}, "sites": [["Li", "2a", 0, 0, 0], ["Li", "2a", 0, 0.3187, 0], ["Li", "2a", 0, 0.6673, 0], ["Li", "2b", 0, 0.1607, 0.5], ["Fe", "2b", 0, 0.829, 0.5], ["Sb", "2b", 0, 0.4942, 0.5], ["O", "4c", 0.2242, 0.6578, 0.7348], ["O", "4c", 0.2407, 0.4865, 0.2714], ["O", "4c", 0.2503, 0.8392, 0.2677]], "relaxed_in": "r²SCAN+U (U = 2.5 eV on Fe)", "starting_structure": "a calculated one from the Open Quantum Materials Database"}, "ground_state": {"method": "r²SCAN+U", "program": "dft", "energy_above_hull_meV_per_atom": 0, "magnetic_order": "antiferromagnetic"}, "notes_on_the_results": {"notes": ["Electrons: 15.8 mₑ along b, 31.2 at 16° from a and 87 at 16° from the normal to the ab plane, with a harmonic mean of 28.0. Their density-of-states mass, with all bands and valleys, is 17.3 mₑ. At the edge's own wavevector, the next band of its spin lies 0.09 eV higher. Among the states within 0.1 eV of the edge, that vertical distance falls to about 0.02 eV.", "The magnetic cell is twice as large as the crystal's primitive cell. That folds the bands, so the next band can be the same one, brought from another wavevector."], "on_the_method": {"known_error": "We have no test on magnets or on bands as narrow as its electrons' and holes', whose masses depend strongly on the functional and the U, and whose real carriers often hop as small polarons."}}, "run_times": {"this_property": ["r²SCAN+U single point with band energies, 6 runs (24 atoms, 180 k-points, spin-polarised): from 16 s (bands at 21 k-points) to 2.2 min (bands at 320 k-points) on 16 vCPUs, summing to 5.3 min.", "BoltzTraP2, band interpolation and Boltzmann transport (24 atoms, 10 bands, 420 irreducible k-points): 10 s on 4 vCPUs (AMD EPYC).", "Together these used 85 vCPU-minutes."]}}